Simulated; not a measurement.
{"formula": "CdPa4O10", "space_group": "I4/m", "property": "electric field gradients and quadrupole couplings", "method": {"name": "r²SCAN", "program": "dft", "known_error": "In our tests on 74 crystals, none a known magnet or with a U, 83 quadrupole couplings lay typically 10% from the measured ones, but small ones can be far off, and in four salts with nearly degenerate d orbitals Fe's Mössbauer splittings were mostly 1.6 to 3 times too large."}, "notes": ["The gradients are for atoms at rest. Vzz is the tensor's principal value of largest size. A coupling is the size of eQVzz/h, for the isotope's tabulated quadrupole moment Q (Stone, IAEA, INDC(NDS)-0833, 2021). A site's number counts its element's sites in the structure's order.", "Spin–orbit coupling is left out, which can move the gradients at and beside Pa. In our tests it moved some heavy elements' by next to nothing, and Bi's in Bi₂Se₃ by over half.", "The gradients are those of the magnetic state, whose order, uneven filling of the orbitals or slight distortion can give a site a gradient or an asymmetry that the structure's symmetry forbids. Where it makes a site's atoms differ, the largest is given. An NQR line leaves out the hyperfine field of that order, which would split it.", "The remaining notes are on the crystal's structure and ground state.", "Few compounds of Pa have been made, so a missing competing phase is likelier than usual.", "A partly filled 5f shell has several states in r²SCAN, and a calculation can end in one that is up to 0.1 eV per atom above the lowest, with another gap and another ranking of the magnetic orders.", "r²SCAN can give a metal moments that are too large, or that the real one lacks, and can choose the wrong order."], "caution": "Some of these results are doubtful; see the notes after them.", "values": {"sites": {"Cd": {"Vzz_1e21_V_per_m2": 0.16, "asymmetry": 0.0}, "Pa": {"Vzz_1e21_V_per_m2": null}, "O1": {"Vzz_1e21_V_per_m2": 0.2, "asymmetry": 0.0, "Vzz_axis": "along c", "isotope": "17O", "quadrupole_coupling_size_MHz": 0.121, "highest_NQR_line_MHz": 0.036}, "O2": {"Vzz_1e21_V_per_m2": 0.38, "asymmetry": 0.06, "Vzz_axis": "at 88° to its shortest bond (to Pa)", "isotope": "17O", "quadrupole_coupling_size_MHz": 0.238, "highest_NQR_line_MHz": 0.071}}}, "structure": {"cell": {"a": 8.569, "c": 5.421}, "sites": [["Cd", "2a", 0, 0, 0], ["Pa", "8h", 0.203, 0.3988, 0], ["O", "4d", 0, 0.5, 0.25], ["O", "16i", 0.1016, 0.2081, 0.2574]], "relaxed_in": "r²SCAN", "starting_structure": "a calculated one from the Alexandria database"}, "ground_state": {"method": "r²SCAN", "program": "dft", "energy_above_hull_meV_per_atom": 36, "magnetic_order": "ferromagnetic"}, "notes_on_the_results": {"notes": ["In 10²¹ V/m², Vzz comes out as +5.17 (asymmetry 0.48) at Pa. That isn't given as a value, since the f shell may be partly filled, and this calculation can't be relied on for which of its orbitals are filled.", "By Löwdin's projections, O1's p orbital along the axis of Vzz holds 1.60 electrons, and the two across it 1.60 each on average; O2's p orbital along the axis of Vzz holds 1.65 electrons, and the two across it 1.60 each on average. These counts move charge from anions to cations, so they compare only between sites with like neighbours, and to about 0.03 electron. In our tests an imbalance of under 0.2 electron followed the gradient poorly.", "At Cd, a coarser mesh of k-points may change the gradient by up to a quarter, or by 0.04 × 10²¹ V/m² where it is small.", "The remaining notes are on the crystal's structure and ground state.", "The ground state's moments on protactinium are the spins alone, without the orbital moments that spin–orbit coupling brings. The real moments on protactinium, and their order, may be quite different, or they may vanish.", "r²SCAN puts the filled 5f levels of protactinium too high and the empty ones too low, which can close a gap, and then makes its magnetic order unreliable. Such salts are usually insulators, so the real crystal may well have a gap.", "Spin–orbit coupling takes the ground state's density of states at the Fermi level from 0.36 to 0.47 per eV per atom.", "Spin–orbit coupling takes the ground state's largest spin moment from 0.40 to 0.26 μB."]}, "run_times": {"this_property": ["r²SCAN single point with electric field gradients, 2 runs (15 atoms, spin-polarised): 2.0 min (1,215 k-points) and 2.7 min (500 k-points) on 16 vCPUs (Intel Xeon).", "r²SCAN single point (15 atoms, 640 k-points, spin-polarised): 1.7 min on 16 vCPUs (Intel Xeon).", "Together these used 1.7 vCPU-hours."]}}